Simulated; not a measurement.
{"formula": "CaZn2(OH)6·2H2O", "space_group": "P2_1/c", "property": "dielectric response", "method": {"name": "r²SCAN perturbation theory, at 0 K", "program": "dft"}, "notes": ["Harmonic stretches of bonds to H lie several per cent above the real ones.", "Any group that turns in the real crystal, and would add to the static permittivity, is held here in one orientation.", "The indices and the reflectance, at normal incidence, hold well below the gap and above the vibrations, and the polarisability is by Clausius and Mossotti's relation. A single permittivity is a mean over directions, and the single index and the reflectance follow from the mean electronic permittivity. The principal indices are listed lowest first, and the birefringence is their spread.", "Tensors have x along a and y in the plane of a and b, and a Born tensor is that of the atom at its site's listed position, with a row for each direction of the field. An element's sites are numbered in the structure's order.", "The listed frequencies are harmonic, at Γ and transverse, with each degenerate set given once. Stability away from Γ wasn't calculated.", "The remaining notes are on the crystal's structure and ground state.", "The gap in r²SCAN is typically 20 to 30% too narrow, by our tests."], "caution": "The crystal's structure or ground state is in some doubt; see the notes after the results.", "structure": {"cell": {"a": 6.357, "b": 10.862, "c": 5.749, "beta": 103.16}, "sites": [["Ca", "2a", 0, 0, 0], ["Zn", "4e", 0.4646, 0.1673, 0.8384], ["O", "4e", 0.0356, 0.6568, 0.2262], ["O", "4e", 0.1589, 0.1288, 0.7637], ["O", "4e", 0.3446, 0.542, 0.7463], ["O", "4e", 0.4649, 0.6786, 0.3066], ["H", "4e", 0.0331, 0.2398, 0.2732], ["H", "4e", 0.101, 0.1218, 0.5921], ["H", "4e", 0.1927, 0.6697, 0.2417], ["H", "4e", 0.3344, 0.5547, 0.9093], ["H", "4e", 0.4646, 0.1034, 0.2353]], "relaxed_in": "r²SCAN", "starting_structure": "a calculated one from the Materials Project"}, "values": {"static_permittivity": 5.93, "electronic_permittivity": 2.54, "ionic_permittivity": 3.39, "refractive_index": 1.59, "principal_refractive_indices": [1.575, 1.6, 1.603], "birefringence": 0.028, "reflectance_below_the_gap": 0.052, "electronic_polarisability_Å3_per_formula_unit": 15.6, "static_permittivity_tensor": [[6.15, 0, 0.82], [0, 6.47, 0], [0.82, 0, 5.18]], "electronic_permittivity_tensor": [[2.57, 0, 0.01], [0, 2.56, 0], [0.01, 0, 2.48]], "born_charges_e": [{"site": "Ca", "mean": 2.32, "tensor": [[2.45, 0.12, 0.01], [0.04, 2.26, -0.09], [-0.03, -0.05, 2.25]]}, {"site": "Zn", "mean": 1.91, "tensor": [[1.91, 0.04, -0.07], [-0.05, 1.89, -0.01], [-0.08, -0.13, 1.93]]}, {"site": "O1", "mean": -1.35, "tensor": [[-1.52, 0.31, -0.11], [0.22, -1.32, 0.14], [-0.14, 0.07, -1.21]]}, {"site": "O2", "mean": -1.52, "tensor": [[-1.7, 0.01, -0.07], [0.01, -1.5, 0.13], [-0.04, 0.11, -1.35]]}, {"site": "O3", "mean": -1.38, "tensor": [[-1.49, -0.08, -0.13], [-0.12, -1.58, 0.07], [-0.12, 0, -1.07]]}, {"site": "O4", "mean": -1.56, "tensor": [[-1.44, 0.02, 0.02], [0.1, -1.69, 0.09], [0.03, 0.15, -1.55]]}, {"site": "H1", "mean": 0.7, "tensor": [[0.62, 0.64, -0.02], [0.56, 1.14, -0.01], [-0.01, 0, 0.34]]}, {"site": "H2", "mean": 0.5, "tensor": [[0.31, -0.03, 0.18], [-0.04, 0.34, -0.07], [0.1, -0.07, 0.84]]}, {"site": "H3", "mean": 0.65, "tensor": [[1.36, 0, 0.16], [0.05, 0.24, -0.01], [0.21, 0, 0.34]]}, {"site": "H4", "mean": 0.32, "tensor": [[0.32, -0.03, 0.07], [-0.02, 0.33, -0.02], [0.09, 0.03, 0.31]]}, {"site": "H5", "mean": 0.57, "tensor": [[0.39, 0.32, -0.04], [0.45, 1.02, -0.16], [-0.03, -0.11, 0.29]]}], "infrared_active_frequencies_cm-1": [70, 86, 86, 93, 111, 122, 138, 145, 154, 159, 166, 186, 190, 210, 210, 252, 253, 288, 289, 303, 307, 337, 347, 349, 371, 390, 394, 425, 428, 434, 457, 463, 465, 491, 516, 640, 756, 768, 777, 788, 795, 885, 903, 916, 957, 971, 1015, 1065, 1127, 1135, 1141, 1659, 1666, 2972, 2994, 3151, 3160, 3271, 3320, 3562, 3563, 3783, 3784], "permittivity_that_each_adds": [0.01, 0.05, 0.0, 0.02, 0.22, 0.01, 0.12, 0.02, 0.0, 0.04, 0.11, 0.12, 0.11, 0.13, 0.06, 0.31, 0.46, 0.38, 0.09, 0.0, 0.1, 0.0, 0.0, 0.05, 0.0, 0.1, 0.08, 0.08, 0.2, 0.02, 0.05, 0.02, 0.0, 0.05, 0.0, 0.07, 0.0, 0.06, 0.01, 0.0, 0.01, 0.05, 0.01, 0.03, 0.01, 0.01, 0.0, 0.01, 0.02, 0.0, 0.01, 0.0, 0.0, 0.02, 0.03, 0.0, 0.04, 0.02, 0.0, 0.01, 0.0, 0.0, 0.0], "other_optical_frequencies_cm-1": [35, 81, 94, 100, 104, 112, 116, 152, 167, 174, 202, 202, 234, 235, 269, 270, 300, 302, 322, 339, 343, 345, 364, 406, 447, 447, 464, 467, 494, 505, 575, 577, 655, 744, 768, 781, 799, 809, 883, 900, 926, 962, 966, 1012, 1055, 1128, 1133, 1147, 1658, 1667, 2962, 3054, 3154, 3166, 3277, 3285, 3558, 3558, 3781, 3781], "highest_polar_longitudinal_frequency_cm-1": 3787}, "ground_state": {"method": "r²SCAN", "program": "dft", "energy_above_hull_meV_per_atom": 0, "magnetic_order": "none"}, "notes_on_the_results": {"notes": ["Of the 3.39 that the ions add to the mean permittivity, 0.46 comes from the vibration at 253 cm⁻¹ (kinetic energy 74% O and 19% Ca), 0.38 from that at 288 cm⁻¹ (59% O and 33% Ca) and 0.31 from that at 252 cm⁻¹ (76% O and 19% Ca). The lowest vibration that adds 0.1 or more is at 111 cm⁻¹ (45% O and 42% Zn), and adds 0.22. The polar vibrations' mean frequency, weighted by what each adds and taken over inverse squares, is 226 cm⁻¹. That leaves out those under 111 cm⁻¹, which together add only 0.09.", "The lowest optical vibration's kinetic energy is 58% Zn and 39% O, and the highest one's 94% H.", "The structure's symmetry forbids piezoelectricity.", "The remaining notes are on the crystal's structure and ground state.", "Learned potentials relaxed some other structures of this formula and put them higher, and DFT didn't calculate them, so one may still be lower."], "on_the_method": {"known_error": "In our tests against measurements, in r²SCAN, electronic permittivities of main-group and closed-shell compounds were typically 4% too high (65 crystals), and static ones under 20 were 4% off (85, mostly measured at room temperature), but no tested crystal was molecular or hydrogen-bonded."}}, "run_times": {"this_property": ["r²SCAN DFPT Γ-point phonons, permittivity and Born charges with their ground state (42 atoms, 36 k-points, further k-points of its own for the field's response): 3.0 min on 16 vCPUs (Intel Xeon)."]}}